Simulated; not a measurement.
{"fragment": "Ta((CH3)3CN)(CH3NCH2)(N(CH3)2)2", "formula": "TaC10H26N4", "face": "ε-TaN(10-11)", "about": "Part of a network of reactions for the thermal atomic layer deposition of TaN on itself. The slab was cut from the crystal at rev-vdW-DF2's lattice (a = 5.210, c = 2.913 Å), and is 9.2 Å thick, with its lowest 58% of atoms held and N outermost. In rev-vdW-DF2 it had the lowest surface energy of 12 endings with the film's own formula, of 4 low-index faces that aren't polar, each in its smallest cell. In rev-vdW-DF2's tests of this slab with Cl, CO and an adatom, a finer k-mesh than the energies' moved an energy of adsorption by up to 0.02 eV (0.7%), a wider cell (where the site was the same) by 0.006 eV (0.3%), and more held layers by 0.03 eV (1.1%), where the percentages are of those energies' mean size. Vibrations are taken on a rigid slab, so by the reduced mass the stretch of a bond to one of its N, other than H's, can be a quarter or more too low. The film is taken to be this form of the crystal, though it may grow in another, or be amorphous.", "method": "Plane-wave PAW DFT. rev-vdW-DF2 made the structures and vibrations, from starts that learned potentials proposed, and r²SCAN+rVV10, optB88-vdW and RPBE are single points on those structures. optB88-vdW is close kin to rev-vdW-DF2, so their agreement shows little, and RPBE has no dispersion, so it binds large fragments too weakly. A star marks what is adsorbed. Each fragment is alone in its cell on a clean face, where a film that grows is crowded and rough. Energies are electronic, with no zero-point energy unless they say so. The slab is Ta84N84, with its lowest 98 atoms held, in a cell of 1.96 nm² by 27.5 Å, with a dipole correction. Its k-mesh is 2×2 shifted for structures and 2×2 shifted for energies, which are extrapolated from a Gaussian smearing of 0.2 eV. Each energy had a search for lower electronic states. rev-vdW-DF2's also tested for a magnet, and the other methods have spin only where it found one. Free molecules and solids were relaxed in rev-vdW-DF2 too, in cells and meshes of their own, and each method has one cutoff for them and the slab. Atoms count as bonded within 1.22 times the sum of their covalent radii plus 0.1 Å, and hollows of different stacking aren't told apart. Wavenumbers are with the slab held still, so by the reduced mass the stretch of a bond to one of its atoms is too low, by up to about half where that atom is much the lighter.", "search": "The learned potential PET-MAD relaxed 112 starts, which were made by docking it at random sites. It then tried 96 changes to the lowest. Another learned potential relaxed 144 more starts. DFT relaxed 4 of the proposed structures.", "known_errors": ["Against 9 binding energies of H, O and small molecules on Ru, Rh and Ir, derived from measurements, the mean absolute error was 0.33 eV (29% of the mean size) in rev-vdW-DF2, 0.49 (43%) in r²SCAN+rVV10, 0.33 (29%) in optB88-vdW and 0.29 (25%) in RPBE. In rev-vdW-DF2, all of them were too strong. RPBE's error is mostly that of NH₃ and two alkanes, which it binds too weakly or not at all. In rev-vdW-DF2, 7 differences between them of over 0.2 eV (0.61 on average) were 25% off, and 100% had the right sign. So rev-vdW-DF2 missed our pass mark (0.2 eV and 25%, with differences under 50% off and 85% right in sign). Trends between faces are barely tested. No measured case had a halogen, a precursor or a large ligand, or was on Mo or a compound.", "In all 26 whole reactions that were checked against tabulated enthalpies (of metal halides, carbonyls and RuO₄), all four methods put the way from the gaseous precursor to the film too far uphill, by a mean 1.6 to 1.9 eV a molecule (47% to 57% of the mean size). Their spread doesn't show this error, and how it's shared among the steps is unknown.", "A random 75 early fragments were searched again, about three times as hard and from another seed. In rev-vdW-DF2 that found a state over 0.1 eV lower (3% of a mean formation energy) in 6 of them, by at most 0.8 eV. The larger ones among them had had about 50 to 65 starts on PET-MAD, where later ones have 112."], "first_starts_that_became_something_else_on_PET-MAD": {"Ta((CH3)3CN)(CH3NCH2)(N(CH3)2)* + N(CH3)2*": 21, "Ta((CH3)3CN)(N(CH3)2)2* + CH3NCH2*": 8, "Ta(CH3NCH2)(N(CH3)2)2* + (CH3)3CN*": 2, "Ta((CH3)3CN)(N(CH3)2)2(CH3NCH)* + H*": 2}, "formation_energy_eV": {"reaction": "Ta(solid) + 10 CH4(g) + 4 NH3(g) → Ta((CH3)3CN)(CH3NCH2)(N(CH3)2)2* + 13 H2(g)", "rev-vdW-DF2": 3.74, "r²SCAN+rVV10": 4.32, "optB88-vdW": 3.11, "RPBE": 8.83, "range": "5.72 eV, 114% of their mean size (1.21 eV without RPBE)", "signs": "agree"}, "in_rev-vdW-DF2": {"bonded": "Ta to 1 N and 2 Ta; C to 2 Ta; N to 1 Ta (×2)", "bonds_to_the_slab_Å": {"Ta1–N(s)": [2.05], "Ta1–Ta(s)": [3.26, 3.46], "C2–Ta(s)": [2.3, 2.64], "N5–Ta(s)": [2.17], "N37–Ta(s)": [2.28]}, "own_bonds_Å": {"Ta1–N5": 2.3, "C2–N5": 1.47, "N5–C6": 1.47, "C10–C14": 1.55, "C14–C15": 1.54, "C14–C19": 1.54, "Ta1–N23": 1.8, "C14–N23": 1.45, "Ta1–N28": 1.99, "C24–N28": 1.46, "N28–C29": 1.45, "Ta1–N37": 2.42, "C33–N37": 1.49, "N37–C38": 1.49}, "bader_charge_e": -0.44, "bader_charges_e": {"Ta1": 2.39, "C2": -0.17, "N5": -1.16, "C6": 0.33, "C10": -0.06, "C14": 0.42, "C15": 0.03, "C19": 0.03, "N23": -1.18, "C24": 0.3, "N28": -1.13, "C29": 0.35, "C33": 0.27, "N37": -1.16, "C38": 0.27}, "work_function_eV": {"clean": 4.27, "with_it": 3.35}, "d_band_centre_of_the_bonded_atoms_when_clean_eV": 0.9, "largest_move_of_a_slab_atom_Å": 0.22, "wavenumbers_cm-1": "51 58 71 76 82 85 94 97 110 114 130 158 163 179 200 202 204 210 224 227 228 244 251 255 279 284 296 301 308 319 340 355 361 372 388 391 433 466 480 513 522 540 558 647 790 836 858 872 899 948 956 991 999 1029 1035 1042 1061 1062 1071 1083 1111 1118 1120 1129 1132 1137 1173 1176 1177 1209 1215 1243 1293 1341 1365 1375 1382 1390 1400 1403 1408 1411 1416 1420 1427 1431 1432 1436 1436 1437 1441 1443 1445 1450 1455 1460 1485 2796 2859 2879 2880 2891 2892 2913 2917 2923 2923 2927 2934 2939 2943 2947 2949 2962 3007 3008 3009 3015 3018 3029 3030 3036 3037", "poses_and_their_eV_above_it_on_the_structures_mesh": [["Ta to 1 N and 2 Ta; C to 2 Ta; N to 1 Ta (×2)", 0.0], ["Ta to 1 N and 3 Ta; C to 2 Ta; N to 1 Ta (×2); C to 1 Ta; H to 1 Ta", 0.05], ["Ta to 1 N and 2 Ta; C to 2 Ta; N to 1 Ta (×2)", 0.09]], "structure_Å": "Ta1 0.00 0.00 1.94; C2 0.55 -2.95 1.10; H3 1.52 -2.55 1.38; H4 0.48 -4.02 1.37; N5 -0.59 -2.20 1.65; C6 -1.36 -2.93 2.67; H7 -2.31 -2.41 2.86; H8 -1.59 -3.95 2.32; H9 -0.79 -3.00 3.61; C10 4.03 -1.01 2.19; H11 4.24 -0.02 1.72; H12 3.76 -1.80 1.45; H13 4.95 -1.33 2.70; C14 2.87 -0.80 3.19; C15 3.32 0.25 4.22; H16 4.20 -0.12 4.78; H17 2.52 0.46 4.94; H18 3.60 1.20 3.73; C19 2.62 -2.13 3.93; H20 2.35 -2.93 3.23; H21 1.80 -2.01 4.66; H22 3.52 -2.44 4.48; N23 1.65 -0.38 2.54; C24 -2.63 0.47 3.26; H25 -2.97 1.44 3.67; H26 -2.86 0.45 2.18; H27 -3.24 -0.33 3.74; N28 -1.21 0.26 3.50; C29 -0.90 0.22 4.92; H30 -1.19 1.16 5.42; H31 0.18 0.05 5.08; H32 -1.45 -0.60 5.42; C33 1.62 2.73 2.48; H34 1.45 2.40 3.52; H35 2.54 2.26 2.11; H36 1.76 3.82 2.48; N37 0.48 2.34 1.60; C38 -0.70 3.08 2.13; H39 -0.59 4.18 2.00; H40 -0.83 2.88 3.21; H41 -1.63 2.76 1.62; Ta(s) 1.44 -0.07 -0.98; Ta(s) -0.98 -2.26 -0.49; N(s) -0.33 -0.26 -0.06; Ta(s) 1.75 -3.30 -1.23; Ta(s) 1.01 3.25 -0.42"}, "run_times": ["a search for a fragment's poses with the learned potential PET-MAD (209 atoms): 2,522 s on 16 vCPUs (AMD EPYC).", "relaxations with a learned potential, and not DFT (209 atoms): 42 s on one shared H100.", "rev-vdW-DF2 relaxation of a slab, 5 runs (168 to 209 atoms): 202 to 3,538 s each on 16 vCPUs (AMD EPYC, Intel Xeon).", "a run of the DFT code that needed more memory, 3 runs (168 to 209 atoms): 312 to 507 s each on 16 vCPUs (AMD EPYC).", "rev-vdW-DF2 single point on a slab, with a search for lower electronic states, 3 runs (168 to 209 atoms): 890 to 2,352 s each on 32 vCPUs (AMD EPYC, Intel Xeon).", "r²SCAN+rVV10 single point on a slab, with a search for lower electronic states, 2 runs (168 to 209 atoms): 723 to 1,000 s each on 16 vCPUs (Intel Xeon).", "optB88-vdW single point on a slab, with a search for lower electronic states, 2 runs (168 to 209 atoms): 256 to 496 s each on 16 vCPUs (AMD EPYC, Intel Xeon).", "RPBE single point on a slab, with a search for lower electronic states, 2 runs (168 to 209 atoms): 222 to 431 s each on 16 vCPUs (Intel Xeon).", "rev-vdW-DF2 single point on a slab, with a search for lower electronic states (168 atoms): 192 s on 16 vCPUs (AMD EPYC).", "rev-vdW-DF2 force constants of an adsorbate by finite differences in the DFT code, 7 runs (209 atoms): 3,171 to 7,552 s each on 16 vCPUs (AMD EPYC, Intel Xeon)."]}